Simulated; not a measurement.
{"formula": "Li2ZnBr4", "space_group": "Pnma", "property": "Bader charges", "method": {"name": "r²SCAN, with Bader's analysis of the density", "program": "our DFT code", "known_error": "In our tests on over 100 crystals, our DFT code's and VASP's mean charges of an element differed by 0.01 e in the median, and by about 0.3 e at most, in perchlorates, where our DFT code's match a calculation with all the electrons."}, "notes": ["A Bader charge is not an oxidation state: in a salt it's usually smaller, and in an alloy it also counts how the atoms share the space.", "Our own script averages the atoms' charges, and gives any maximum of the density on a bond between two like atoms of a non-metal or metalloid to those atoms.", "The remaining notes are on the crystal's structure and ground state.", "The gap of a halide in r²SCAN is typically 25 to 35% too narrow, by our tests."], "structure": {"cell": {"a": 13.609, "b": 7.878, "c": 6.465}, "sites": [["Li", "4a", 0, 0, 0], ["Li", "4c", 0.2335, 0.25, 0.5017], ["Zn", "4c", 0.4127, 0.25, 0.0909], ["Br", "4c", 0.0749, 0.25, 0.2505], ["Br", "4c", 0.4109, 0.25, 0.7228], ["Br", "8d", 0.1662, 0.5076, 0.7515]], "relaxed_in": "r²SCAN", "starting_structure": "a measured one from the Crystallography Open Database"}, "values": {"mean_charges_e": {"Li": 0.92, "Zn": 1.03, "Br": -0.72}, "mean_basin_volumes_Å3": {"Li": 4.0, "Zn": 13.7, "Br": 37.8}}, "ground_state": {"method": "r²SCAN", "program": "our DFT code", "energy_above_hull_meV_per_atom": 3, "magnetic_order": "none"}, "run_times": {"this_property": ["Our DFT code, r²SCAN single point with Bader charges (28 atoms, 60 k-points): 13 s on 16 vCPUs (AMD EPYC)."]}}